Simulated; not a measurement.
{"series": "Core levels after adsorption of OHx on bare NiAl(110)", "what_changes": "the number of H", "about": "These values are gathered from the members' own records, and the series may have further members that aren't given here. A pair of members is compared in the methods that have both. The methods disagree on it if two put it in opposite orders, each by more than any stated margin, and it's otherwise too close to tell if one is within that margin. Signs are counted likewise. A percentage is null where the mean size is within the margin. Agreement between methods doesn't show that they're right.", "quantities": [{"quantity": "O 1s binding energy from the Fermi level, in eV", "methods_and_checks": ["Plane-wave PAW DFT in VASP 6.6.1, as the difference of total energies with and without a core hole, corrected on a surface for the hole's periodic images. Each functional takes the same structure, which r²SCAN+rVV10 in our DFT code relaxed, mostly from a learned potential's proposal. Each element's binding energies are tied to one measured line, so the functionals' agreement on their size shows little, and it's their changes between members that test them. The runs have a frozen core, and on our test molecules r²SCAN's 2p shifts of Al, Si, P and S were on average 6 to 7% larger than all-electron PySCF's, by up to 0.6 eV, and some metals' were off by as large a share or more. A small shift whose initial- and final-state parts nearly cancel can be off by a larger one. A member with unlike atoms of an element gives the sort that its note names. Unless the quantity names an element, that atom can be of another element from one member to the next, as the one that binds comes first. Outside metals each face has its own zero, its vacuum level, so a change of binding energy between faces includes that of their potentials, and spectra wouldn't show it as it stands. Members can differ in their site and coverage, and their own records have the known errors."], "members": [{"member": "O", "note": "1s of O, bonded to 2 Al and Ni of the surface; its sort is unchecked against measurements", "r²SCAN": 529.7, "RPBE": 529.74, "PBEsol": 529.93}, {"member": "OH", "note": "1s of O in OH, bonded to H, and to 2 Al and Ni of the surface; its sort is unchecked against measurements", "r²SCAN": 532.35, "RPBE": 532.28, "PBEsol": 532.39}, {"member": "H2O", "note": "1s of O in H2O, bonded to 2 H, and to Al of the surface; its sort is unchecked against measurements", "r²SCAN": 534.22, "RPBE": 534.09, "PBEsol": 534.09}], "agreement": {"margin": 0.1, "all methods": {"on_each_member's_sign": {"agree": 3, "disagree": 0}, "on_each_pair's_order": {"agree": 3, "disagree": 0}}, "RPBE against r²SCAN": {"on_each_member's_sign": {"agree": 3, "disagree": 0}, "on_each_pair's_order": {"agree": 3, "disagree": 0}, "mean_difference": -0.0533, "mean_absolute_difference_as_percent_of_the_mean_size": 0.0, "mean_absolute_difference_in_changes_between_members_as_percent_of_their_mean_size": 3.8}, "PBEsol against r²SCAN": {"on_each_member's_sign": {"agree": 3, "disagree": 0}, "on_each_pair's_order": {"agree": 3, "disagree": 0}, "mean_difference": 0.0467, "mean_absolute_difference_as_percent_of_the_mean_size": 0.0, "mean_absolute_difference_in_changes_between_members_as_percent_of_their_mean_size": 8.0}}}, {"quantity": "shift from the substrate's own line, of a surface atom that the species has changed, in eV", "methods_and_checks": ["Plane-wave PAW DFT in VASP 6.6.1, as the difference of total energies with and without a core hole, corrected on a surface for the hole's periodic images. Each functional takes the same structure, which r²SCAN+rVV10 in our DFT code relaxed, mostly from a learned potential's proposal. Each element's binding energies are tied to one measured line, so the functionals' agreement on their size shows little, and it's their changes between members that test them. The runs have a frozen core, and on our test molecules r²SCAN's 2p shifts of Al, Si, P and S were on average 6 to 7% larger than all-electron PySCF's, by up to 0.6 eV, and some metals' were off by as large a share or more. A small shift whose initial- and final-state parts nearly cancel can be off by a larger one. A member with unlike atoms of an element gives the sort that its note names. Unless the quantity names an element, that atom can be of another element from one member to the next, as the one that binds comes first. Outside metals each face has its own zero, its vacuum level, so a change of binding energy between faces includes that of their potentials, and spectra wouldn't show it as it stands. Members can differ in their site and coverage, and their own records have the known errors."], "members": [{"member": "O", "note": "2p3/2 of surface Ni bonded to 6 Al and 4 Ni, and to O of the species; its sort is unchecked against measurements", "r²SCAN": -0.42, "RPBE": -0.43, "PBEsol": -0.43}, {"member": "OH", "note": "2p3/2 of surface Ni bonded to 6 Al and 4 Ni, and to O of the species; its sort is unchecked against measurements", "r²SCAN": -0.6, "RPBE": -0.59, "PBEsol": -0.58}, {"member": "H2O", "note": "2p3/2 of surface Al bonded to 6 Ni and 4 Al, and to O of the species; its sort is unchecked against measurements", "r²SCAN": 0.43, "RPBE": 0.42, "PBEsol": 0.42}], "agreement": {"margin": 0.1, "all methods": {"on_each_member's_sign": {"agree": 3, "disagree": 0}, "on_each_pair's_order": {"agree": 3, "disagree": 0}}, "RPBE against r²SCAN": {"on_each_member's_sign": {"agree": 3, "disagree": 0}, "on_each_pair's_order": {"agree": 3, "disagree": 0}, "mean_difference": -0.00333, "mean_absolute_difference_as_percent_of_the_mean_size": 2.1, "mean_absolute_difference_in_changes_between_members_as_percent_of_their_mean_size": 1.9}, "PBEsol against r²SCAN": {"on_each_member's_sign": {"agree": 3, "disagree": 0}, "on_each_pair's_order": {"agree": 3, "disagree": 0}, "mean_difference": 0.0, "mean_absolute_difference_as_percent_of_the_mean_size": 2.8, "mean_absolute_difference_in_changes_between_members_as_percent_of_their_mean_size": 2.9}}}]}